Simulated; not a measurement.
{"formula": "PbFeO(BO3)", "space_group": "Pnma", "property": "electronic permittivity and Born charges", "method": {"name": "HSE06 perturbation theory, with the ions held, on the structure from r²SCAN+U (U = 2.5 eV on Fe), in its magnetic order", "program": "dft", "known_error": "In our tests of HSE06 on 15 magnetic insulators, beside four in which it gave no value or didn't finish, the electronic permittivity was typically 6% from the measured one, and no crystal's mean error was much over 10%, except in two compounds of Eu, whose values were 20 and 51% too high."}, "notes": ["The indices and the reflectance, at normal incidence, hold well below the gap and above the vibrations, and the polarisability is by Clausius and Mossotti's relation. A single permittivity is a mean over directions, and the single index and the reflectance follow from the mean electronic permittivity. The principal indices are listed lowest first, and the birefringence is their spread.", "Tensors have x along a and y in the plane of a and b, and a Born tensor is that of the atom at its site's listed position, with a row for each direction of the field. An element's sites are numbered in the structure's order.", "The structure's stability wasn't tested in HSE06.", "The values leave out spin–orbit coupling.", "The remaining notes are on the crystal's structure and ground state.", "In our tests on oxides, the gap in r²SCAN with a U missed measured ones by 0.5 eV on average, and was about as often too wide as too narrow.", "r²SCAN+U can choose the wrong magnetic order, or give one to a crystal that really has none."], "structure": {"cell": {"a": 7.125, "b": 6.01, "c": 8.301}, "sites": [["Pb", "4c", 0.0704, 0.25, 0.3584], ["Fe", "4a", 0, 0, 0], ["B", "4c", 0.2801, 0.25, 0.7677], ["O", "4c", 0.1802, 0.25, 0.9098], ["O", "4c", 0.3981, 0.25, 0.382], ["O", "8d", 0.168, 0.5513, 0.1969]], "relaxed_in": "r²SCAN+U (U = 2.5 eV on Fe)", "starting_structure": "a measured one from the Crystallography Open Database"}, "values": {"electronic_permittivity": 4.45, "refractive_index": 2.11, "principal_refractive_indices": [2.002, 2.131, 2.189], "birefringence": 0.188, "reflectance_below_the_gap": 0.127, "electronic_polarisability_Å3_per_formula_unit": 11.3, "electronic_permittivity_tensor": [[4.01, 0, 0], [0, 4.79, 0], [0, 0, 4.54]], "born_charges_e": [{"site": "Pb", "mean": 3.03, "tensor": [[3.52, 0, 0.51], [0, 2.7, 0], [0.53, 0, 2.87]]}, {"site": "Fe", "mean": 3.84, "tensor": [[3.05, 0.01, 0], [-0.19, 4.41, 0.56], [-0.05, 0.37, 4.07]]}, {"site": "B", "mean": 2.45, "tensor": [[1.53, 0, -1.55], [0, 3.44, 0], [-1.05, 0, 2.37]]}, {"site": "O1", "mean": -2.15, "tensor": [[-2.18, 0, 1.12], [0, -1.96, 0], [0.95, 0, -2.3]]}, {"site": "O2", "mean": -2.68, "tensor": [[-2.77, 0, 0.17], [0, -2.65, 0], [-0.24, 0, -2.62]]}, {"site": "O3", "mean": -2.24, "tensor": [[-1.57, -0.53, -0.64], [-0.72, -2.96, -0.01], [-0.45, -0.11, -2.19]]}]}, "ground_state": {"method": "r²SCAN+U", "program": "dft", "energy_above_hull_meV_per_atom": 0, "magnetic_order": "antiferromagnetic"}, "run_times": {"this_property": ["HSE06 single point (28 atoms, 3×3×3 k-mesh, spin-polarised): 66 s on 16 vCPUs (Intel Xeon).", "HSE06 DFPT permittivity and Born charges with their ground state (28 atoms, 3×3×3 k-mesh, further k-points of its own for the field's response, spin-polarised): 17 min on 32 vCPUs (Intel Xeon).", "Together these used 9.1 vCPU-hours."]}}